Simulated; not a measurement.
{"formula": "Sr2CaReO6", "space_group": "P2_1/c", "property": "orbital make-up of the electronic states", "method": {"name": "r²SCAN, with Löwdin's projections of the states", "program": "our DFT code", "known_error": "In our tests on 61 crystals, our DFT code and VASP agreed within 0.05 eV on a centre and 1 point on a share nine times in ten, but another choice of orbitals often changes a share by 10 to 60% of itself, and typically moves a centre by 0.1 eV, or by 0.3 for an early metal's d and 0.7 for a metal's p."}, "notes": ["Our DFT code projects the states on free atoms' orbitals, made orthogonal by Löwdin's method, and our own script averages over energy, so counts and shares are approximate.", "A shell's centre is the mean energy of the middle 80% of its filled states, over all its element's atoms, and its marks are the means around their 10% and 90% points. Its count includes its share of the bonds, so a formally empty shell has one too.", "What a shell has below the lowest energy that is counted, as in the 2s bands of N, O and F, is left out, so its count can be short.", "Energies are from the Fermi level, and states are counted down to −12 eV. A shell may have gaps between its marks, so its centre is a mean and needn't be a level. Weight in a distant band can pull a mark far out, and the centre too.", "Densities of states are of both spins, and are converged to about 5%, except beside narrow peaks and in dips. Those at the Fermi level are averaged over about 0.1 eV, so beside a steep edge they take in its tail.", "The rest of the states lies in shells that aren't named, such as most elements' outer s, or in no orbital, as between the atoms. Most metals' empty p shells aren't projected on, so their neighbours' counts and shares take in part of that weight.", "The empty d shells of Sr and Ca are projected on for the shares, and not for the counts.", "The d shells of Sr and Ca are wide enough to take in part of the neighbours' states, so their weight at the Fermi level can be too high.", "These states are calculated without spin–orbit coupling, which would split Re 5d.", "The remaining notes are on the crystal's structure and ground state.", "Without a U, r²SCAN can turn an insulating oxide or halide with moments into a metal.", "The magnetic orders were compared without spin–orbit coupling, which is strong on Re, and can change which is lowest.", "r²SCAN can give a metal moments that are too large, or that the real one lacks, and can choose the wrong order."], "caution": "Some of these results are doubtful; see the notes after them.", "values": {"filled_shells": {"Re 5d": {"electrons_per_atom": 4.0, "centre_eV": -6.34, "lower_mark_eV": -7.2, "upper_mark_eV": -1.6}, "O 2p": {"electrons_per_atom": 5.1, "centre_eV": -4.34, "lower_mark_eV": -6.8, "upper_mark_eV": -2.9}}, "states_at_the_fermi_level_per_eV_per_atom": 0.12, "mean_states_per_eV_per_atom_in_ranges_from_the_fermi_level": {"−1.5 to 0 eV": 0.065, "−0.3 to 0 eV": 0.29, "0 to 0.3 eV": 0.097, "0 to 1.5 eV": 0.33}, "shares_at_the_fermi_level_percent": {"Re 5d": 54, "O 2p": 36, "Sr 4d": 4, "Ca 3d": 2, "the rest": 4}, "states_at_the_fermi_level_per_eV_per_atom_of_its_element": {"Sr 4d": 0.021, "Ca 3d": 0.029, "Re 5d": 0.63, "O 2p": 0.07}}, "structure": {"cell": {"a": 5.739, "b": 5.842, "c": 9.964, "beta": 124.56}, "sites": [["Sr", "4e", 0.2581, 0.0428, 0.751], ["Ca", "2a", 0, 0, 0], ["Re", "2d", 0.5, 0, 0.5], ["O", "4e", 0.1949, 0.0229, 0.272], ["O", "4e", 0.267, 0.6831, 0.0347], ["O", "4e", 0.3607, 0.2283, 0.0451]], "relaxed_in": "r²SCAN", "starting_structure": "a calculated one from the Materials Project"}, "ground_state": {"method": "r²SCAN", "program": "our DFT code", "energy_above_hull_meV_per_atom": 0, "magnetic_order": "ferromagnetic", "kind_of_order_is_decided_in_this_method": false}, "notes_on_the_results": {"notes": ["Averaged over about 0.1 eV, the curve that gives the ranges' means has 0.212 at its own Fermi level, so the figures at the Fermi level depend much on how the states are smeared and sampled.", "Within 1.5 eV of the Fermi level the density of states, per eV and atom and averaged over about 0.1 eV, is highest (0.71) at +0.45 eV. It stays above half of that from +0.33 to +0.97 eV. Unaveraged, it is under 0.002, as in a gap or a very light band, from about −2.49 to −0.49 eV.", "The remaining notes are on the crystal's structure and ground state.", "The magnetic order is undecided, since the lowest states are too close to rank with confidence.", "Spin–orbit coupling takes the ground state's density of states at the Fermi level from 0.12 to 0.15 per eV per atom."]}, "run_times": {"this_property": ["Our DFT code, r²SCAN single point with density of states, 2 runs (20 atoms, 180 k-points, 1,056-point k-mesh for the density of states, spin-polarised): 2.6 min each on 16 vCPUs (AMD EPYC).", "Of these, the runs added for the analysis of the shells (methods run: r²SCAN) used 42 vCPU-minutes.", "Of these, the runs added for the analysis of the Fermi level (methods run: r²SCAN) used 41 vCPU-minutes.", "A calculation may also rest on runs that weren't added for it."]}}